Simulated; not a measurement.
{"material": "amorphous Si₆₁Bi₂₆Ga₁₃ oxide", "family": "optical oxide films and glasses", "design": {"base": "Si", "second": "Ga", "second_percent": 13, "third": "Bi", "third_percent": 26, "fourth": null, "fourth_percent": 0}, "nominal_atomic_percent": {"Bi": 9.27, "Ga": 4.63, "O": 64.35, "Si": 21.75}, "method": "The learned potential PET-MAD-S 1.6 cooled 6 melts of about 101 atoms (starting temperature 3700 to 4400 K) at 82 to 97 K/ps, with its pressure corrected to DFT's, to 45% of their starting temperature, and then to 300 K in a few ps. r²SCAN+rVV10 then relaxed each glass's atoms and volume at 0 K. Springs kept the hot anions from pairing. So fast a quench leaves more disorder than a real glass has, and the composition may really crystallise or unmix. VASP then calculated the cells in r²SCAN+rVV10 at one k-point, without spin. A cell counts as relaxed if no force is over 0.15 eV/Å. A learned potential proposes how the ions follow a strain or a field, and directions in which it slides are pinned. That can leave one cell's modulus a fifth too high. The moduli are Voigt's averages, an upper bound. Neighbours are counted within 1.32 times the cation's usual distance to its three nearest anions, and their means are over the cations. The mean bond length averages each kind of bond's median. The formation energy is from the elements' crystals and molecules, whose runs had their own cutoff and k-meshes, with no correction. The electrons' responses are plain r²SCAN's. ε∞ and the Born charges are from our DFT code, by perturbation theory on a 3×3×3 mesh, and the ions' part of κ from its r²SCAN+rVV10 forces at one k-point. For the charges and the ions' part, our DFT code first relaxed each cell's atoms and volume again, in r²SCAN+rVV10. ε∞, the other values and any relaxed structure shown are of the cells as VASP had relaxed them. The spectrum is VASP's, of independent electrons on a 2×2×2 mesh, with the empty bands raised by HSE06's shift. Tauc's line is fitted where α is 30,000 to 200,000 per cm, and no gap is given where it ends well below the cells' lowest transitions. The index is at 633 nm, from our DFT code's ε∞, with that spectrum's dispersion.", "check_against_measurements": {"summary": "Against measurements on dense films and bulk glasses of oxides and oxynitrides, this method's mean error, and its root-mean-square error in a change, were: density 1% low and 5% (45 cases); Young's modulus 18% low and 21% (29 cases); index 1% high and 3% (34 cases); dielectric constant κ 3% low and 37% (76 cases); Tauc gap 13% low and 23% (31 cases, and 1 with no value). Over amorphous materials of all sorts, they were 1% high and 2% for 50 bond lengths, and 1% high and 13% for 53 coordination numbers. No formation energy or thermal conductivity was compared. Those cases had ε∞, the Born charges and the forces from VASP, so the index and κ with our DFT code's haven't been compared with measurements.", "properties": {"density": {"bar": "met", "least_change_taken_as_resolved": "12%"}, "Young's modulus": {"bar": "missed, with an error in a change of 21% (23% among films), against a bar of 11% and 64% for predicting no change", "least_change_taken_as_resolved": "26%"}, "refractive index": {"bar": "missed, with an error in a change of 4.1% among films, against a bar of 3.5% and 19% for predicting no change", "least_change_taken_as_resolved": "7%"}, "dielectric constant κ": {"bar": "missed, with an error in a change of 37% (45% among films), against a bar of 15% and 90% for predicting no change", "least_change_taken_as_resolved": "57%"}, "Tauc gap": {"bar": "missed, with an error in a change of 23%, against a bar of 9% and 39% for predicting no change", "least_change_taken_as_resolved": "26%"}, "mean bond length": {"bar": "missed, with an error in a change of 2.7% among films, against a bar of 2% and 22% for predicting no change", "least_change_taken_as_resolved": "4%"}, "mean coordination number": {"bar": "missed, with an error in a change of 13% (15% among films), against a bar of 10% and 69% for predicting no change", "least_change_taken_as_resolved": "17%"}}}, "density_g_per_cm3": {"mean": 4.399, "standard_error": 0.055, "cells": 5}, "youngs_modulus_gpa": {"mean": 58.485, "standard_error": 3.778, "cells": 5}, "refractive_index": {"mean": 1.758, "standard_error": 0.012, "cells": 3}, "static_dielectric_constant": {"mean": 9.053, "standard_error": 0.966, "cells": 3}, "tauc_gap_ev": {"mean": 4.22, "standard_error": 0.277, "cells": 3}, "mean_coordination": {"mean": 4.261, "standard_error": 0.072, "cells": 5}, "mean_bond_length_angstrom": {"mean": 1.85, "standard_error": 0.018, "cells": 5}, "formation_energy_ev_per_atom": {"mean": -2.466, "standard_error": 0.007, "cells": 5}, "reuss_lower_bound_on_youngs_modulus_gpa": 51.359, "neighbours": {"Bi": {"O": {"number": 4.851, "median_distance_angstrom": 2.286}}, "Ga": {"O": {"number": 4.304, "median_distance_angstrom": 1.853}}, "O": {"Bi": {"number": 0.702, "median_distance_angstrom": 2.286}, "Ga": {"number": 0.305, "median_distance_angstrom": 1.853}, "Si": {"number": 1.354, "median_distance_angstrom": 1.624}}, "Si": {"O": {"number": 4.0, "median_distance_angstrom": 1.624}}}, "spectrum": {"note": "Near and below the gap it includes the defect states that so fast a quench leaves.", "photon_energy_ev": [3.2, 3.7, 4.2, 4.7, 5.2, 5.7, 6.2, 6.7, 7.2], "epsilon_2": [0.0, 0.0, 0.012, 0.157, 0.397, 0.861, 1.607, 2.217, 2.634]}, "notes_on_the_results": {"remarks": ["Cell 4 gave no relaxation. The relaxation stalled.", "Cell 1's response to a field is kept, but is doubtful. Our DFT code's relaxation rearranged it, moving an atom by 1.0 Å, so the ions' part of its κ is of a different structure from its other values.", "HSE06's highest filled and lowest empty levels at Γ, which may be a defect's, lie 4.15, 4.31, 4.64 eV apart in the cells. It puts the six levels on each side of the gap 0.96 eV further apart, on average, than r²SCAN does.", "Tauc's line is fitted to the cells' mean r²SCAN spectrum of independent electrons, raised by that much, where α is 30,000 to 200,000 cm⁻¹. α first reaches 10,000 cm⁻¹ at 4.65 eV and 100,000 cm⁻¹ at 5.60 eV.", "The cells' own indices are 1.770, 1.770, 1.733, and those cells' mean density is 4.453 g/cm³."]}, "run_times": ["r²SCAN response to a field in our DFT code, 6 runs (101 atoms): 26 to 34 s each on one H100.", "r²SCAN+rVV10 relaxation in our DFT code, 3 runs (101 atoms): 81 to 162 s each on 8 vCPUs (AMD EPYC, Intel Xeon).", "r²SCAN+rVV10 force constants in our DFT code, along moves proposed by the learned potential PET-MAD-S 1.6, 3 runs (101 atoms): 179 to 205 s each on 8 vCPUs (AMD EPYC, Intel Xeon)."]}